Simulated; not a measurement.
{"formula": "Cs2MoSe4", "space_group": "Pnma", "property": "effective masses", "method": {"name": "r²SCAN+rVV10 without spin–orbit coupling or phonons, as the bare bands' conductivity masses, averaged over each edge's carriers at 300 K", "program": "The DFT code and BoltzTraP2 26.3.1", "known_error": "In our tests against HSE06 with spin–orbit coupling, r²SCAN's mean masses were 8% off for the electrons of 12 semiconductors and 13% off for the holes of nine, which were mostly too light."}, "notes": ["A carrier's mass is the harmonic mean over directions.", "The distance to the next band is the least at one k-point, among the states within 0.1 eV of the edge.", "The remaining notes are on the crystal's structure and ground state.", "The gap in r²SCAN+rVV10 is typically 20 to 30% too narrow, by our tests."], "values": {"electron_mass_mₑ": 1.3, "electron_masses_by_direction_mₑ": {"along b": 0.91, "along a": 1.5, "along c": 1.7}, "electron_density_of_states_mass_mₑ": 1.2, "effective_density_of_conduction_states_at_300_K_per_cm3": 3.3e+19, "conduction_bottom_at": "Γ", "distance_to_the_next_conduction_band_eV": 0.06, "hole_mass_mₑ": 1.6, "hole_masses_by_direction_mₑ": {"along b": 0.88, "along c": 1.7, "along a": 6.9}, "hole_density_of_states_mass_mₑ": 2.4, "effective_density_of_valence_states_at_300_K_per_cm3": 9.5e+19, "valence_top_at": "Γ", "distance_to_the_next_valence_band_eV": 0.0}, "structure": {"cell": {"a": 10.344, "b": 7.436, "c": 13.044}, "sites": [["Cs", "4c", 0.0413, 0.25, 0.1616], ["Cs", "4c", 0.3404, 0.25, 0.8961], ["Mo", "4c", 0.2489, 0.25, 0.5797], ["Se", "4c", 0.2087, 0.25, 0.4054], ["Se", "4c", 0.4698, 0.25, 0.6124], ["Se", "8d", 0.1552, -0.0014, 0.652]], "relaxed_in": "r²SCAN+rVV10", "starting_structure": "a calculated one from the Materials Project"}, "ground_state": {"method": "r²SCAN+rVV10", "program": "dft", "energy_above_hull_meV_per_atom": 0, "magnetic_order": "none"}, "run_times": {"this_property": ["r²SCAN+rVV10 single point with band energies, 5 runs (28 atoms, 12 k-points): from 16 s (bands at 18 k-points) to 2.6 min (bands at 320 k-points) on 16 vCPUs (AMD EPYC), summing to 7.3 min.", "BoltzTraP2, band interpolation and Boltzmann transport (28 atoms, 16 bands, 303 irreducible k-points): 3 s on 4 vCPUs (Intel Xeon).", "Together these used 1.9 vCPU-hours."]}}